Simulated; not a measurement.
{"formula": "WFeB2", "space_group": "Amm2", "property": "magnetic ground state among collinear orders", "method": {"name": "r²SCAN", "program": "dft", "known_error": "On metals of V to Ni other than oxides and halides in our tests, it told rightly whether a magnet has a net moment or is an antiferromagnet in 82 of 96, made strong magnets' net moments 14% too large on average, and gave moments to 13 of 22 that have no magnetic order. Its competing phases and elements may have used any of our builds. Put on one zero, their energies agreed within 0.13 meV per atom in nine of ten, but about one magnetic run in fifty ended in another state."}, "notes": ["The moments are spins alone, and a site's is that within a sphere whose radius is about 0.4 of its atom's shortest bond.", "The values with spin–orbit coupling rest on a further run, with no atom moved and the spins started along c. All the others leave it out.", "Moments that are too large can reverse the polarisation's sign, as they do in iron.", "r²SCAN puts the magnetic metals Cr, Fe and Co too low in energy beside many of their compounds, so one that has been made can seem unstable, most of all where that element is among its competing phases.", "In our tests r²SCAN made most magnetic metals' net moments too large, a few by over half. A weak moment can be several times too large, and even a large one may not be real."], "caution": "Some of these results are doubtful; see the notes after them.", "values": {"magnetic_order": "ferromagnetic", "kind_of_order_is_decided_in_this_method": false, "net_moment_μB_per_formula_unit": 2.24, "magnetisation_T": 0.7, "site_moments_μB": {"W": 0.09, "Fe": 2.18}, "spin_polarisation_at_fermi_level_percent": -16, "with_spin_orbit": {"sizes_of_spin_moments_μB": {"Fe": 2.17}, "net_spin_moment_μB_per_formula_unit": 2.23}, "without_it_on_the_same_k_points": {"sizes_of_spin_moments_μB": {"Fe": 2.18}, "net_spin_moment_μB_per_formula_unit": 2.24}, "list_of_orders": [{"order": "parallel spins", "energy_meV_per_magnetic_atom": 0}, {"order": "spins opposed in none of the Fe–Fe pairs at 3.02 Å and all at 4.29 Å", "energy_meV_per_magnetic_atom": 11.2}, {"order": "spins opposed in half of the Fe–Fe pairs at 3.02 Å and none at 4.29 Å", "energy_meV_per_magnetic_atom": 34}, {"order": "spins opposed in half of the Fe–Fe pairs at 3.02 Å and all at 4.29 Å", "energy_meV_per_magnetic_atom": 46}, {"order": "spins opposed in all of the Fe–Fe pairs at 3.02 Å and none at 4.29 Å", "energy_meV_per_magnetic_atom": 88}]}, "structure": {"cell": {"a": 3.023, "b": 3.099, "c": 8.01}, "sites": [["W", "2a", 0, 0, 0], ["Fe", "2b", 0.5, 0, 0.2874], ["B", "2a", 0, 0, 0.715], ["B", "2b", 0.5, 0, 0.5864]], "relaxed_in": "r²SCAN", "starting_structure": "a calculated one from the Alexandria database"}, "ground_state": {"method": "r²SCAN", "program": "dft", "energy_above_hull_meV_per_atom": 59}, "notes_on_the_results": {"notes": ["By their coarse meshes of k-points, the list's energies can be several meV off.", "The polarisation is averaged over about 0.1 eV, and is negative since it favours the minority spin.", "The magnetic order is undecided, since the lowest states are too close to rank with confidence. One of them has opposed spins and no net moment, and the values are for another.", "This is the lowest state found from 13 collinear starts. The list's distances and energies, per Fe, are from rougher runs with fewer k-points, on the structure relaxed from parallel spins. With the two compared states relaxed and with the full k-points, the best other state lies 3.4 meV per Fe higher. The list leaves out further states, from +91 up."]}}